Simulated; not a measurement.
{"formula": "BaV3O8", "space_group": "P2_1/m", "property": "surface energy and band edges", "of": {"face": "(0 0 1)", "termination": "O, with O at 0.46 Å and V at 1.61 Å beneath it as cut"}, "method": {"name": "r²SCAN+U (U = 1 eV on V) on a slab, with HSE06 for the band edges that are marked so", "program": "dft", "known_error": "Magnets with a gap are untested, and on ten faces of other crystals ionisation energies were on average 0.8 eV too low in r²SCAN and 0.4 eV off in HSE06, and up to 1.7 and 1.1 too low. No slab in those tests had a U."}, "notes": ["The slab was started in the crystal's magnetic order, and no other was tried at the face.", "The band edges are the crystal's own, and leave out the face's states in the gap.", "The moments are sizes, for each element's outermost atoms, however deep those lie. Each is within a sphere whose radius is about 0.4 of its atom's shortest bond, so a change in that bond at the face changes the value by that alone.", "The cut isn't flat, but goes round some atoms.", "The cut breaks 4.9 Ba–O (2.65 Å) and 4.9 V–O (2.15 Å) bonds per nm², for the two new faces together.", "In the slab's middle, the orbitals that have a U started from the crystal's own filling. Near its faces they went on from a thinner slab's, which had started from that too. The free atoms were slightly shaken. The outer ions' other fillings weren't searched, and one may lie lower.", "The slab is bare and stoichiometric. A learned potential (PET-OMat) chose its cut and starting positions, from which r²SCAN+U relaxed it, with its middle held. A reconstruction may have been missed.", "The remaining notes are on the crystal's structure and ground state.", "r²SCAN+U can choose the wrong magnetic order, or give one to a crystal that really has none.", "A U can give moments to a compound with one d electron that really has none, as it does the metal SrVO₃, and VO₂, whose ions really pair."], "caution": "Some of these results are doubtful; see the notes after them.", "structure": {"cell": {"a": 7.436, "b": 5.542, "c": 8.218, "beta": 107.2}, "sites": [["Ba", "2e", 0.2142, 0.25, 0.4021], ["V", "2e", 0.0715, 0.25, 0.8644], ["V", "2e", 0.5844, 0.25, 0.8175], ["V", "2e", 0.7055, 0.25, 0.2808], ["O", "2e", 0.1687, 0.25, 0.0697], ["O", "2e", 0.5668, 0.25, 0.0115], ["O", "2e", 0.819, 0.25, 0.813], ["O", "2e", 0.8271, 0.25, 0.4834], ["O", "4f", 0.1335, 0.5022, 0.7742], ["O", "4f", 0.4765, 0.003, 0.6995]], "relaxed_in": "r²SCAN+U (U = 1 eV on V)", "starting_structure": "a calculated one from the Materials Project", "slab": {"atoms": 144, "thickness_A": 23.6, "surface_cell": {"a": 5.54, "b": 14.87, "gamma": 90.0}}}, "values": {"surface_energy_J_per_m2": 0.54, "ionisation_energy_eV": 7.83, "electron_affinity_eV": 6.11, "ionisation_energy_hse06_eV": 8.74, "electron_affinity_hse06_eV": 5.68, "gap_at_face_eV": 1.36, "filled_surface_states_above_valence_top_eV": 0.37, "tensile_surface_stress_averaged_over_directions_N_per_m": 1.7, "outer_atoms_move_out_from_slab_middle_A": {"O": 0.05}, "moment_within_spheres_of_topmost_atoms_μB": {"V": 0.04}, "their_moment_within_spheres_in_the_crystal_μB": {"V": 0.04}}, "ground_state": {"method": "r²SCAN+U", "program": "dft", "energy_above_hull_meV_per_atom": 0, "magnetic_order": "antiferromagnetic"}, "notes_on_the_results": {"notes": ["In HSE06 the crystal and the slab may have their open shells in different states, so its band edges are less sure.", "Another cut of this face gives 0.48 J/m²."]}, "run_times": {"this_property": ["The learned potential PET-OMat, first guess at the structure, which DFT may not use (48 atoms): 13 s on 4 vCPUs (AMD EPYC).", "The learned potential PET-OMat, screening and relaxations of candidate slabs, 4 runs: from 3.2 min (at most 96 atoms, 1 face) to 16 min (at most 200 atoms, 8 faces) on 16 vCPUs, summing to 39 min.", "r²SCAN+U relaxation in a fixed cell, 9 runs (spin-polarised): from 7.5 min (48 atoms, 32 k-points, 7 steps) to 47 min (96 atoms, 6 k-points, cell with vacuum, 9 steps) on 16 vCPUs, summing to 3.4 h.", "r²SCAN+U relaxation in a fixed cell, 3 runs (144 atoms, spin-polarised, cell with vacuum): from 58 min (6 k-points, 6 steps) to 1.7 h (8 k-points, 6 steps) on 32 vCPUs, summing to 3.7 h.", "r²SCAN+U single point, 11 runs (spin-polarised): from 38 s (48 atoms, 24 k-points) to 12 min (96 atoms, 12 k-points, cell with vacuum) on 16 vCPUs, summing to 44 min.", "r²SCAN+U single point, 5 runs (spin-polarised, cell with vacuum): from 6.8 min (96 atoms, 8 k-points) to 28 min (144 atoms, 12 k-points) on 32 vCPUs, summing to 77 min.", "r²SCAN+U single point with band energies, 3 runs (144 atoms, spin-polarised, cell with vacuum): from 40 min (8 k-points, bands at 22 k-points) to 56 min (12 k-points, bands at 14 k-points) on 32 vCPUs, summing to 2.5 h.", "r²SCAN+U single point with band energies, 2 runs (12 k-points, spin-polarised): 28 s (48 atoms, bands at 1 k-point) and 37 min (96 atoms, bands at 29 k-points, cell with vacuum) on 16 vCPUs.", "HSE06 single point with band energies (48 atoms, 12 k-points, bands at 6 k-points, spin-polarised): 14 min on 32 vCPUs (AMD EPYC).", "HSE06 single point, 3 runs (96 atoms, 3 k-points, spin-polarised, cell with vacuum): 69 min to 1.9 h each on 32 vCPUs (AMD EPYC), summing to 4.3 h.", "HSE06 single point (48 atoms, 6 k-points, spin-polarised, cell with vacuum): 40 min on 16 vCPUs (AMD EPYC).", "Together these used 481 vCPU-hours.", "These runs were for 4 cuts of its faces together."]}}